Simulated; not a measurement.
{"material": "amorphous Ta₀.₇Sr₀.₃O₂.₀₅ on Ge", "family": "amorphous insulators on silicon, germanium and other cubic channels", "design": {"channel": "Ge", "host": "Ta", "guest": "Sr", "share": 0.3, "nitrogen": 0}, "what": "one cell of amorphous Ta₀.₇Sr₀.₃O₂.₀₅", "formula": "Sr10Ta22O65", "method": "Quenched from the melt with the learned potential PET-MAD, which also gave the vibrations, and relaxed with its cell in r²SCAN (our DFT code). The gap with vibrations is from one snapshot, so its difference from the gap at rest is noisy. A gap is at Γ. It passes over one filled level for every 20 anions, and up to as many empty ones that are spread over fewer than ten atoms. The optical permittivity is from r²SCAN in VASP.", "check_against_measurements": {"summary": "This method failed its check, against internal photoemission from one group on 12 channels and photoemission from seven groups on silicon. Between channels, a change in the insulator's conduction edge over the channel's valence edge was 0.68 eV off (root mean square), where 0.5 was allowed and predicting no change gives 0.70. A change of insulator was 0.69 eV off for electrons, against 0.64, and 0.87 for holes, against 0.92. Without silica, both were about twice as far off as predicting no change. Against internal photoemission, the conduction edges of insulators other than silica lay 0.5 eV too low on silicon, on average, and 0.5 eV too high on germanium. Barriers for holes were 0.7 eV too high on average, and Al₂O₃'s and HfO₂'s on silicon 0.9 to 2.3 eV too high. Nine of the alloy channels weren't compared, SiGe among them. The channel's gap, which the barrier for electrons subtracts, is unchecked, as are the density, the permittivity and the bonds.", "properties": {}}, "caveats": ["By our own rule, a cell is partly crystallised if its cations' strongest Bragg peak is over half a perfect crystal's. Glassy ones have 0.15 to 0.4 of it, and some lie between.", "The hybrid's gaps of these glasses can miss those of real films by about 2 eV either way. Silica's is 9.9 eV against a measured 8.9 (Afanas'ev and Stesmans, 2000)."], "quench_ps": 14.7, "partly_crystallised": false, "density_g_cm3": 6.469, "optical_permittivity_zz": 3.622, "gap_ev": {"r2scan": 3.97, "hse06": 5.043, "dielectric_dependent_pbe0": 6.056, "dielectric_dependent_pbe0_with_vibrations": 5.793}, "cations": {"Sr": {"anions_around": 6.9, "median_bond_angstrom": 2.598}, "Ta": {"anions_around": 5.591, "median_bond_angstrom": 1.954}}, "largest_force_left_ev_angstrom": 0.039, "structure_from_learned_potential": {"lattice_angstrom": [[11.42, 0.0, 0.0], [0.0, 11.42, 0.0], [0.0, 0.0, 11.42]], "sites_fractional": [["Sr", 0.6706, 0.4178, 0.9558], ["O", 0.4891, 0.8441, 0.4518], ["O", 0.9238, 0.5405, 0.4061], ["O", 0.4313, 0.5368, 0.5706], ["Ta", 0.9826, 0.148, 0.7901], ["Ta", 0.5527, 0.8901, 0.1316], ["Ta", 0.4152, 0.3979, 0.1298], ["Ta", 0.8651, 0.6768, 0.4965], ["O", 0.1338, 0.4458, 0.3916], ["O", 0.4486, 0.3459, 0.9612], ["O", 0.8245, 0.7288, 0.8764], ["Ta", 0.7598, 0.7245, 0.1842], ["O", 0.4624, 0.99, 0.2505], ["O", 0.6058, 0.7801, 0.2523], ["O", 0.8595, 0.4405, 0.8411], ["Ta", 0.85, 0.4092, 0.6889], ["Ta", 0.1622, 0.122, 0.4556], ["O", 0.0073, 0.0242, 0.1068], ["Sr", 0.832, 0.1046, 0.5074], ["O", 0.5736, 0.3962, 0.1559], ["O", 0.2163, 0.9465, 0.1986], ["O", 0.7861, 0.9733, 0.8865], ["O", 0.9118, 0.094, 0.3067], ["O", 0.2735, 0.4603, 0.0239], ["O", 0.7524, 0.5726, 0.155], ["Sr", 0.0887, 0.4565, 0.1476], ["O", 0.366, 0.2476, 0.1872], ["O", 0.3423, 0.0889, 0.4048], ["Ta", 0.9681, 0.3779, 0.4266], ["Sr", 0.021, 0.8701, 0.2793], ["Sr", 0.285, 0.6776, 0.0873], ["O", 0.0429, 0.5944, 0.9831], ["O", 0.4932, 0.7331, 0.6618], ["O", 0.2517, 0.2773, 0.5603], ["Sr", 0.4923, 0.6118, 0.3712], ["Sr", 0.6934, 0.3141, 0.3032], ["O", 0.0737, 0.2549, 0.0884], ["Ta", 0.3964, 0.4885, 0.8832], ["O", 0.7958, 0.2011, 0.1156], ["O", 0.8381, 0.7504, 0.3344], ["Ta", 0.1497, 0.6121, 0.4117], ["O", 0.2946, 0.6697, 0.449], ["O", 0.436, 0.8335, 0.0409], ["O", 0.5253, 0.4919, 0.7794], ["O", 0.2752, 0.8073, 0.6433], ["Ta", 0.332, 0.6628, 0.6468], ["Ta", 0.3622, 0.1492, 0.6461], ["O", 0.0785, 0.9877, 0.4458], ["O", 0.8797, 0.2365, 0.6935], ["O", 0.6064, 0.1403, 0.3868], ["O", 0.9409, 0.3312, 0.2665], ["O", 0.0364, 0.2242, 0.4795], ["Ta", 0.1464, 0.9862, 0.0308], ["O", 0.4702, 0.0376, 0.5919], ["Ta", 0.607, 0.8134, 0.5675], ["Ta", 0.9521, 0.1805, 0.1748], ["O", 0.5957, 0.4336, 0.4508], ["O", 0.8448, 0.5691, 0.6192], ["O", 0.9308, 0.0119, 0.7052], ["O", 0.279, 0.4047, 0.778], ["O", 0.6893, 0.3861, 0.6781], ["O", 0.9019, 0.1673, 0.9254], ["O", 0.1955, 0.5499, 0.613], ["O", 0.1342, 0.6586, 0.2574], ["O", 0.4751, 0.578, 0.9987], ["Ta", 0.839, 0.8627, 0.7713], ["O", 0.687, 0.6904, 0.4969], ["Sr", 0.0932, 0.8808, 0.6286], ["Sr", 0.5598, 0.7355, 0.8719], ["O", 0.9057, 0.777, 0.1066], ["Ta", 0.513, 0.0181, 0.4284], ["O", 0.8245, 0.329, 0.4816], ["Ta", 0.5439, 0.4203, 0.6025], ["O", 0.2864, 0.0802, 0.0505], ["O", 0.3284, 0.6363, 0.813], ["O", 0.005, 0.8228, 0.8167], ["Ta", 0.978, 0.7347, 0.9606], ["O", 0.1282, 0.8231, 0.0094], ["O", 0.2156, 0.0679, 0.6103], ["Ta", 0.1725, 0.3855, 0.6538], ["O", 0.0107, 0.4141, 0.6054], ["O", 0.6621, 0.2114, 0.8958], ["O", 0.0388, 0.7207, 0.4804], ["O", 0.6225, 0.0286, 0.0691], ["O", 0.1695, 0.1552, 0.2869], ["O", 0.6664, 0.9593, 0.5039], ["Sr", 0.2384, 0.2522, 0.9358], ["O", 0.6768, 0.8479, 0.7224], ["O", 0.8716, 0.8094, 0.6065], ["Ta", 0.3102, 0.0874, 0.2245], ["O", 0.6764, 0.8028, 0.0517], ["O", 0.4697, 0.2782, 0.6149], ["O", 0.3654, 0.5183, 0.229], ["O", 0.1101, 0.0561, 0.8849], ["O", 0.1004, 0.2672, 0.7626], ["Ta", 0.741, 0.1089, 0.9783], ["O", 0.3597, 0.1426, 0.7993]]}, "structure_after_r2scan": {"lattice_angstrom": [[11.606, -0.121, -0.032], [-0.121, 11.438, 0.15], [-0.032, 0.15, 11.407]], "sites_fractional": [["Sr", 0.6511, 0.3967, 0.9134], ["O", 0.4906, 0.8459, 0.4567], ["O", 0.9309, 0.5437, 0.4081], ["O", 0.4545, 0.5597, 0.5553], ["Ta", 0.982, 0.142, 0.7903], ["Ta", 0.5553, 0.9002, 0.1417], ["Ta", 0.4228, 0.3964, 0.1171], ["Ta", 0.872, 0.6775, 0.503], ["O", 0.1301, 0.4427, 0.3859], ["O", 0.4384, 0.3502, 0.9492], ["O", 0.8268, 0.7243, 0.8892], ["Ta", 0.7553, 0.7358, 0.2088], ["O", 0.4603, 0.9954, 0.253], ["O", 0.6214, 0.8162, 0.2758], ["O", 0.8562, 0.4233, 0.8341], ["Ta", 0.8472, 0.3983, 0.6815], ["Ta", 0.1599, 0.1257, 0.4567], ["O", 0.0048, 0.0231, 0.1128], ["Sr", 0.8312, 0.1025, 0.5058], ["O", 0.5803, 0.391, 0.1292], ["O", 0.2151, 0.9495, 0.2069], ["O", 0.791, 0.9655, 0.8898], ["O", 0.9118, 0.0977, 0.3051], ["O", 0.2747, 0.4631, 0.0185], ["O", 0.71, 0.5879, 0.228], ["Sr", 0.0992, 0.4507, 0.1506], ["O", 0.372, 0.2487, 0.1835], ["O", 0.3445, 0.0887, 0.4077], ["Ta", 0.9657, 0.3786, 0.4202], ["Sr", 0.0292, 0.8653, 0.2878], ["Sr", 0.2901, 0.6785, 0.0942], ["O", 0.0378, 0.5881, 0.9903], ["O", 0.4907, 0.7473, 0.6742], ["O", 0.2456, 0.2766, 0.5559], ["Sr", 0.5121, 0.6114, 0.3556], ["Sr", 0.6912, 0.3204, 0.2948], ["O", 0.0728, 0.2538, 0.0907], ["Ta", 0.3826, 0.4992, 0.8724], ["O", 0.792, 0.1961, 0.1094], ["O", 0.8454, 0.7669, 0.3502], ["Ta", 0.1499, 0.6085, 0.4125], ["O", 0.2989, 0.6632, 0.4351], ["O", 0.4387, 0.8338, 0.0581], ["O", 0.5097, 0.4886, 0.7689], ["O", 0.2782, 0.809, 0.6105], ["Ta", 0.3401, 0.6692, 0.6242], ["Ta", 0.3592, 0.1531, 0.6451], ["O", 0.0753, 0.9908, 0.4512], ["O", 0.8763, 0.2263, 0.6914], ["O", 0.6088, 0.1369, 0.3841], ["O", 0.9353, 0.3338, 0.2609], ["O", 0.0346, 0.2258, 0.4736], ["Ta", 0.1421, 0.9863, 0.0401], ["O", 0.4702, 0.0481, 0.5956], ["Ta", 0.6091, 0.8115, 0.5724], ["Ta", 0.9461, 0.1805, 0.1692], ["O", 0.5943, 0.4286, 0.4433], ["O", 0.8462, 0.5615, 0.6193], ["O", 0.934, 0.0048, 0.7076], ["O", 0.2654, 0.4047, 0.7754], ["O", 0.684, 0.3866, 0.6765], ["O", 0.905, 0.1654, 0.9275], ["O", 0.2027, 0.5446, 0.5963], ["O", 0.1365, 0.6553, 0.2565], ["O", 0.465, 0.5895, 0.982], ["Ta", 0.8471, 0.8547, 0.7774], ["O", 0.6941, 0.6935, 0.5056], ["Sr", 0.099, 0.8789, 0.6369], ["Sr", 0.5651, 0.7522, 0.8834], ["O", 0.902, 0.7594, 0.1205], ["Ta", 0.5106, 0.0198, 0.4346], ["O", 0.8241, 0.3297, 0.481], ["Ta", 0.5439, 0.4262, 0.5957], ["O", 0.2797, 0.0835, 0.0548], ["O", 0.3143, 0.6333, 0.7885], ["O", 0.0083, 0.8178, 0.8279], ["Ta", 0.9774, 0.7291, 0.9747], ["O", 0.1227, 0.8217, 0.026], ["O", 0.2164, 0.0674, 0.6111], ["Ta", 0.1686, 0.384, 0.6467], ["O", 0.0084, 0.4103, 0.6031], ["O", 0.6655, 0.1934, 0.8756], ["O", 0.0459, 0.7196, 0.482], ["O", 0.6225, 0.0305, 0.0636], ["O", 0.1779, 0.1599, 0.2906], ["O", 0.6624, 0.9627, 0.5197], ["Sr", 0.2343, 0.2511, 0.9322], ["O", 0.6902, 0.835, 0.7237], ["O", 0.8866, 0.7998, 0.6167], ["Ta", 0.3124, 0.089, 0.2285], ["O", 0.6721, 0.8009, 0.0687], ["O", 0.4573, 0.2912, 0.611], ["O", 0.3845, 0.5178, 0.2165], ["O", 0.1045, 0.0526, 0.8905], ["O", 0.0975, 0.2583, 0.756], ["Ta", 0.7455, 0.1031, 0.9704], ["O", 0.3563, 0.1449, 0.7984]]}, "run_times": ["r²SCAN and HSE06 on the channel's crystal in our DFT code (8 atoms): 44 s on 16 vCPUs (Intel Xeon).", "melt, quench and vibrations of the glass with PET-MAD, 6 runs (97 atoms): 880 to 2,720 s each on 4 vCPUs (AMD EPYC, Intel Xeon).", "r²SCAN relaxation of the glass in our DFT code, 6 runs (97 atoms): 278 to 784 s each on 16 vCPUs (AMD EPYC, Intel Xeon).", "levels of the glass in our DFT code, once with HSE06 and twice with dielectric-dependent PBE0, 6 runs (97 atoms): 227 to 385 s each on 16 vCPUs (AMD EPYC, Intel Xeon).", "melt and quench of the insulator on the channel with PET-MAD, 10 runs (226 atoms): 531 to 2,724 s each on 16 vCPUs (AMD EPYC, Intel Xeon).", "r²SCAN relaxation of the stack in our DFT code, 10 runs (226 atoms): 193 to 867 s each on 16 vCPUs (AMD EPYC, Intel Xeon)."]}